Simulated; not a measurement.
{"formula": "Cs4Np3O10", "space_group": "I4/mmm", "property": "relaxed structure and formation energy", "method": {"name": "r²SCAN+U (U = 1 eV on Np)", "program": "dft", "known_error": "On 18 oxides and halides of Np and Pu in our tests, each left out of the fit of its elements' energies, it missed measured formation enthalpies by 0.04 eV per atom on average, but, partly against estimated enthalpies, it put some halides 0.05 to 0.27 too low."}, "notes": ["The values with spin–orbit coupling rest on a further run, with no atom moved and the spins started along c. All the others leave it out.", "The hull is built from a list of measured and predicted phases of these elements, in the same method. Most of those were relaxed by a learned potential and then loosely by DFT, which in a few left the potential's cell as it was.", "The energies of the metals with a U, and of O₂, F₂ and Cl₂, each have a shift that is fitted to measured formation enthalpies.", "A label such as Cs1 counts that element's sites, in the structure's order.", "The formation energy is relative to bcc Cs, Np's fitted energy and O₂'s fitted energy.", "Our list of phases has no other structure of this formula, so none was compared.", "The moments on neptunium are the spins alone, without the orbital moment, which opposes the spin and is usually as large or larger. The real moments on neptunium, and their order, may be quite different, or they may vanish.", "Neptunium has no stable isotope, so this crystal is radioactive.", "Its gap is called direct or indirect in the zone of the magnetic cell, which is twice as large as the crystal's primitive cell and folds its bands.", "Its band edges weren't searched for again with spin–orbit coupling, so its gap with that may be too wide. Its two gaps alone don't show whether spin–orbit coupling has inverted the bands.", "The formation energy isn't corrected for spin–orbit coupling.", "In our tests on NpO₂ and PuO₂, the gap in r²SCAN+U was 0.9 to 1.4 eV too narrow (against the measured gaps in McCleskey et al., J. Appl. Phys. 113, 013515, 2013).", "With spin–orbit coupling a gap in r²SCAN+U is usually too narrow, unless the bands are inverted, so it needn't be nearer the real one than the gap without.", "r²SCAN+U can choose the wrong magnetic order, or give one to a crystal that really has none."], "caution": "Some of these results are doubtful; see the notes after them.", "values": {"formation_energy_eV_per_atom": -2.758, "energy_above_hull_meV_per_atom": 70, "band_gap_eV": 0.55, "gap_is_direct": false, "least_direct_gap_eV": 0.59, "density_g_per_cm3": 7.38, "volume_Å3_per_atom": 18.58, "magnetic_order": "antiferromagnetic", "kind_of_order_is_decided_in_this_method": true, "net_moment_μB_per_formula_unit": 0.0, "band_gap_with_spin_orbit_eV": 0.06, "dimensions_of_bonding": 3, "is_polar": false, "nearest_neighbours_Å": {"Np–O": 1.89, "Cs–O": 3.12}, "neighbours": {"Cs1": "9 O (4 at 3.13, 4 at 3.15 and 1 at 3.27 Å)", "Cs2": "12 O (4 at 3.12, 4 at 3.13 and 4 at 3.17 Å) [CsO₁₂ cuboctahedron]", "Np1": "6 O (4 at 2.19 and 2 at 2.53 Å) [NpO₆ octahedron, uneven bonds]", "Np2": "6 O (1 at 1.89, 1 at 1.94 and 4 at 2.19 Å, the nearest two 180° apart) [NpO₆ octahedron, uneven bonds]", "O1 and O4": "2 Np at 2.19 Å (177 to 180° apart) and 4 Cs at 3.13 to 3.17 Å", "O2": "2 Np at 1.94 and 2.53 Å (180° apart) and 4 Cs at 3.12 Å", "O3": "1 Np at 1.89 Å and 5 Cs (4 at 3.13 and 1 at 3.27 Å)"}, "shortest_distances_of_other_pairs_Å": {"Cs–Np": 3.82}, "lowest_mixture_of_other_formulas": [{"formula": "Cs2NpO4", "space_group": "I4/mmm", "share_of_atoms": 0.824, "formation_energy_eV_per_atom": -2.649, "structure_is_from": "the Materials Project"}, {"formula": "NpO2", "space_group": "Fm-3m", "share_of_atoms": 0.176, "formation_energy_eV_per_atom": -3.662, "structure_is_from": "the Materials Project"}], "energy_above_that_mixture_meV_per_atom": 70}, "structure": {"cell": {"a": 4.386, "c": 32.835}, "sites": [["Cs", "4e", 0, 0, 0.2934], ["Cs", "4e", 0, 0, 0.432], ["Np", "2a", 0, 0, 0], ["Np", "4e", 0, 0, 0.136], ["O", "4c", 0, 0.5, 0], ["O", "4e", 0, 0, 0.077], ["O", "4e", 0, 0, 0.1937], ["O", "8g", 0, 0.5, 0.1376]], "relaxed_in": "r²SCAN+U (U = 1 eV on Np)", "before_relaxation": {"source": "a guess, made by putting other elements into a known structure and scaling its cell", "space_group": "I4/mmm", "cell": {"a": 4.514, "c": 33.472}, "sites": [["Cs", "4e", 0, 0, 0.2926], ["Cs", "4e", 0, 0, 0.4322], ["Np", "2a", 0, 0, 0], ["Np", "4e", 0, 0, 0.1348], ["O", "4c", 0, 0.5, 0], ["O", "4e", 0, 0, 0.0661], ["O", "4e", 0, 0, 0.1955], ["O", "8g", 0, 0.5, 0.1345]]}}, "notes_on_the_results": {"notes": ["DFT reaches this structure both by itself and after a learned potential has taken the relaxation's first steps. No distortion of lower symmetry was looked for, except any that an order of spins or orbitals brings, so the crystal may be unstable against one.", "Through its 6 O, Np1 shares corners with 6 Np (Np–O–Np 180°). Through its 6 O, Np2 shares corners with 5 Np (Np–O–Np 177 to 180°). That count leaves out Cs.", "Occupations of the f shells' natural orbitals, out of 1 for each spin, with U = 1 eV on Np: Np1, majority 0.99 × 3, 0.18 × 2, 0.07, 0.00 and minority 0.13 × 2, 0.06, 0.05, 0.03 × 2, 0.00; Np2, majority 1.00, 0.50, 0.29 × 2, 0.15 × 2, 0.11 and minority 0.40, 0.21 × 2, 0.13 × 2, 0.10, 0.00. These 5f orbitals are found without spin–orbit coupling, which would mix them, so the real states are combinations of them.", "The electrons with a U may settle in several states, and this is the lowest that a search found in this cell."]}, "run_times": {"relaxation_and_ground_state": ["The learned potential PET-OMat, first guess at the structure, which DFT may not use (17 atoms): 7 s on 4 vCPUs (Intel Xeon).", "r²SCAN+U single point, 18 runs: from 46 s to 6.3 min (both of those: 17 atoms, 49 k-points, spin-polarised) on 4 vCPUs (Intel Xeon), summing to 43 min.", "r²SCAN+U single point, 12 runs (spin-polarised): from 40 s (17 atoms, 100 k-points, light settings) to 2.8 min (34 atoms, 50 k-points, light settings) on 16 vCPUs (Intel Xeon), summing to 21 min.", "r²SCAN+U search for the lowest filling of the orbitals, 3 runs (spin-polarised, light settings): from 1.9 min (34 atoms, 9 k-points) to 23 min (17 atoms, 25 k-points) on 4 vCPUs (Intel Xeon), summing to 42 min.", "r²SCAN+U relaxation, 6 runs (spin-polarised): from 3.0 min (17 atoms, 144 k-points, 6 steps) to 8.9 min (17 atoms, 49 k-points, 9 steps) on 16 vCPUs (Intel Xeon), summing to 31 min.", "r²SCAN+U single point with band energies, 4 runs (34 atoms, spin-polarised): from 1.9 min (20 k-points, bands at 12 k-points) to 3.1 min (72 k-points, bands at 85 k-points) on 16 vCPUs (Intel Xeon), summing to 11 min.", "r²SCAN+U+SOC single point with band energies (34 atoms, 20 k-points, bands at 12 k-points): 23 min on 16 vCPUs (Intel Xeon).", "Together these used 29 vCPU-hours."]}}